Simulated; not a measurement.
{"series": "A free film of polar orthorhombic (Pca2₁) Hf0.5Zr0.5O2 with (011) faces, 8 layers of cations thick, in a 1×2 cell, at its crystal's own lattice, with n × (OH⁻ added on the polarisation's positive face and H⁺ added on its negative one) in the cell", "what_changes": "the number n", "about": "These values are gathered from the members' own records, and the series may have further members that aren't given here. A pair of members is compared in the methods that have both. The methods disagree on it if two put it in opposite orders, each by more than any stated margin, and it's otherwise too close to tell if one is within that margin. Signs are counted likewise. A percentage is null where the mean size is within the margin. Agreement between methods doesn't show that they're right.", "quantities": [{"quantity": "the film's energy over the compound's usual crystal, against free H2O at 0 K, in meV per cation", "methods_and_checks": ["Single points, in VASP unless another code is named, on r²SCAN+rVV10 structures that the learned potential PET-MAD searched, at 0 K with static nuclei. One-shot HSE06 is HSE06's energy and levels on r²SCAN+rVV10's orbitals, without self-consistency. It hasn't been checked against measurements. A search with twice the effort, from another seed, found a lower form, by over 0.02 J/m², in 3 of 34 films with an ending or moved ions that keep their phase. The largest gain was 0.09 J/m², or 8% of their mean surface energy. The records give the forms so found, but a film with no such start may have missed as much."], "members": [{"member": "n = 1", "note": "Its faces have over 11 μC/cm² of uncancelled charge. The bare film that its change counts from is only metastable, 0.35 J/m² over one that has left the phase, in r²SCAN+rVV10.", "r²SCAN+rVV10": 530.0, "r²SCAN": 475.6, "PBEsol": 447.9, "LDA": 493.1, "one-shot HSE06": 453.3}, {"member": "n = 3", "note": "A film that we count as having left this phase is 0.02 J/m² lower in r²SCAN+rVV10. Its faces have over 11 μC/cm² of uncancelled charge. The bare film that its change counts from lies on another cut of the crystal, so that change includes rearranging the film from one cut to the other. The bare film that its change counts from is only metastable, 0.35 J/m² over one that has left the phase, in r²SCAN+rVV10. It seems to have split into two opposed polar domains, so no shift is given.", "r²SCAN+rVV10": 382.8, "r²SCAN": 343.1, "PBEsol": 319.3, "LDA": 338.3, "one-shot HSE06": 336.8}], "agreement": {"margin": 3.0, "all methods": {"on_each_member's_sign": {"agree": 2, "disagree": 0}, "on_each_pair's_order": {"agree": 1, "disagree": 0}}, "r²SCAN against r²SCAN+rVV10": {"on_each_member's_sign": {"agree": 2, "disagree": 0}, "on_each_pair's_order": {"agree": 1, "disagree": 0}, "mean_difference": -47.0, "mean_absolute_difference_as_percent_of_the_mean_size": 10.3, "mean_absolute_difference_in_changes_between_members_as_percent_of_their_mean_size": 10.0}, "PBEsol against r²SCAN+rVV10": {"on_each_member's_sign": {"agree": 2, "disagree": 0}, "on_each_pair's_order": {"agree": 1, "disagree": 0}, "mean_difference": -72.8, "mean_absolute_difference_as_percent_of_the_mean_size": 16.0, "mean_absolute_difference_in_changes_between_members_as_percent_of_their_mean_size": 12.6}, "LDA against r²SCAN+rVV10": {"on_each_member's_sign": {"agree": 2, "disagree": 0}, "on_each_pair's_order": {"agree": 1, "disagree": 0}, "mean_difference": -40.7, "mean_absolute_difference_as_percent_of_the_mean_size": 8.9, "mean_absolute_difference_in_changes_between_members_as_percent_of_their_mean_size": 5.2}, "one-shot HSE06 against r²SCAN+rVV10": {"on_each_member's_sign": {"agree": 2, "disagree": 0}, "on_each_pair's_order": {"agree": 1, "disagree": 0}, "mean_difference": -61.3, "mean_absolute_difference_as_percent_of_the_mean_size": 13.4, "mean_absolute_difference_in_changes_between_members_as_percent_of_their_mean_size": 20.9}}}, {"quantity": "the film's gap, in eV", "methods_and_checks": ["Single points, in VASP unless another code is named, on r²SCAN+rVV10 structures that the learned potential PET-MAD searched, at 0 K with static nuclei. One-shot HSE06 is HSE06's energy and levels on r²SCAN+rVV10's orbitals, without self-consistency. The crystals' ionisation energies in HSE06, one-shot or self-consistent, against 9 from photoemission on oxides and GaN: 7% off on average (our mark is 10%), and 3 are too large in size; the changes between them are 71% off (mark 50%), and 24 of 27 go the right way. This missed our marks. A search with twice the effort, from another seed, found a lower form, by over 0.02 J/m², in 3 of 34 films with an ending or moved ions that keep their phase. The largest gain was 0.09 J/m², or 8% of their mean surface energy. The records give the forms so found, but a film with no such start may have missed as much. With hydrogen on the faces, the levels depend on which of several nearly tied arrangements is lowest. In 33 of our first 94 watered films with several forms, those within 0.1 eV of each other differed by over 0.5 eV in the vacuum's step, and by up to 1.9 eV, or 30% of an ionisation energy. One-shot gaps are wider than self-consistent ones by 10% in TiO2, 32% in CeO2, and within 5% of them in our other compounds that had both."], "members": [{"member": "n = 1", "note": "Its faces have over 11 μC/cm² of uncancelled charge. The bare film that its change counts from is only metastable, 0.35 J/m² over one that has left the phase, in r²SCAN+rVV10.", "r²SCAN+rVV10": 3.34, "one-shot HSE06": 4.54}, {"member": "n = 3", "note": "A film that we count as having left this phase is 0.02 J/m² lower in r²SCAN+rVV10. Its faces have over 11 μC/cm² of uncancelled charge. The bare film that its change counts from lies on another cut of the crystal, so that change includes rearranging the film from one cut to the other. The bare film that its change counts from is only metastable, 0.35 J/m² over one that has left the phase, in r²SCAN+rVV10. It seems to have split into two opposed polar domains, so no shift is given.", "r²SCAN+rVV10": 3.91, "one-shot HSE06": 5.07}], "agreement": {"margin": 0.05, "one-shot HSE06 against r²SCAN+rVV10": {"on_each_member's_sign": {"agree": 2, "disagree": 0}, "on_each_pair's_order": {"agree": 1, "disagree": 0}, "mean_difference": 1.18, "mean_absolute_difference_as_percent_of_the_mean_size": 32.6, "mean_absolute_difference_in_changes_between_members_as_percent_of_their_mean_size": 7.0}}}, {"quantity": "the energy of the change from the bare film, against free H2O at 0 K, in eV for each pair of charges", "methods_and_checks": ["Single points, in VASP unless another code is named, on r²SCAN+rVV10 structures that the learned potential PET-MAD searched, at 0 K with static nuclei. One-shot HSE06 is HSE06's energy and levels on r²SCAN+rVV10's orbitals, without self-consistency. It hasn't been checked against measurements. A search with twice the effort, from another seed, found a lower form, by over 0.02 J/m², in 3 of 34 films with an ending or moved ions that keep their phase. The largest gain was 0.09 J/m², or 8% of their mean surface energy. The records give the forms so found, but a film with no such start may have missed as much."], "members": [{"member": "n = 1", "note": "Its faces have over 11 μC/cm² of uncancelled charge. The bare film that its change counts from is only metastable, 0.35 J/m² over one that has left the phase, in r²SCAN+rVV10.", "r²SCAN+rVV10": -3.319, "r²SCAN": -3.16, "PBEsol": -2.896, "LDA": -3.18, "one-shot HSE06": -2.915}, {"member": "n = 3", "note": "A film that we count as having left this phase is 0.02 J/m² lower in r²SCAN+rVV10. Its faces have over 11 μC/cm² of uncancelled charge. The bare film that its change counts from lies on another cut of the crystal, so that change includes rearranging the film from one cut to the other. The bare film that its change counts from is only metastable, 0.35 J/m² over one that has left the phase, in r²SCAN+rVV10. It seems to have split into two opposed polar domains, so no shift is given.", "r²SCAN+rVV10": -2.677, "r²SCAN": -2.467, "PBEsol": -2.337, "LDA": -2.712, "one-shot HSE06": -2.214}], "agreement": {"margin": 0.03, "all methods": {"on_each_member's_sign": {"agree": 2, "disagree": 0}, "on_each_pair's_order": {"agree": 1, "disagree": 0}}, "r²SCAN against r²SCAN+rVV10": {"on_each_member's_sign": {"agree": 2, "disagree": 0}, "on_each_pair's_order": {"agree": 1, "disagree": 0}, "mean_difference": 0.184, "mean_absolute_difference_as_percent_of_the_mean_size": 6.2, "mean_absolute_difference_in_changes_between_members_as_percent_of_their_mean_size": 7.9}, "PBEsol against r²SCAN+rVV10": {"on_each_member's_sign": {"agree": 2, "disagree": 0}, "on_each_pair's_order": {"agree": 1, "disagree": 0}, "mean_difference": 0.381, "mean_absolute_difference_as_percent_of_the_mean_size": 12.7, "mean_absolute_difference_in_changes_between_members_as_percent_of_their_mean_size": 12.9}, "LDA against r²SCAN+rVV10": {"on_each_member's_sign": {"agree": 2, "disagree": 0}, "on_each_pair's_order": {"agree": 1, "disagree": 0}, "mean_difference": 0.052, "mean_absolute_difference_as_percent_of_the_mean_size": 2.9, "mean_absolute_difference_in_changes_between_members_as_percent_of_their_mean_size": 27.1}, "one-shot HSE06 against r²SCAN+rVV10": {"on_each_member's_sign": {"agree": 2, "disagree": 0}, "on_each_pair's_order": {"agree": 1, "disagree": 0}, "mean_difference": 0.433, "mean_absolute_difference_as_percent_of_the_mean_size": 14.5, "mean_absolute_difference_in_changes_between_members_as_percent_of_their_mean_size": 9.2}}}, {"quantity": "the vacuum's level beside the polarisation's negative face, over that beside its positive one, in eV", "methods_and_checks": ["Single points, in VASP unless another code is named, on r²SCAN+rVV10 structures that the learned potential PET-MAD searched, at 0 K with static nuclei. One-shot HSE06 is HSE06's energy and levels on r²SCAN+rVV10's orbitals, without self-consistency. It hasn't been checked against measurements. A search with twice the effort, from another seed, found a lower form, by over 0.02 J/m², in 3 of 34 films with an ending or moved ions that keep their phase. The largest gain was 0.09 J/m², or 8% of their mean surface energy. The records give the forms so found, but a film with no such start may have missed as much. With hydrogen on the faces, the levels depend on which of several nearly tied arrangements is lowest. In 33 of our first 94 watered films with several forms, those within 0.1 eV of each other differed by over 0.5 eV in the vacuum's step, and by up to 1.9 eV, or 30% of an ionisation energy."], "members": [{"member": "n = 1", "note": "Its faces have over 11 μC/cm² of uncancelled charge. The bare film that its change counts from is only metastable, 0.35 J/m² over one that has left the phase, in r²SCAN+rVV10.", "r²SCAN+rVV10": 0.11, "r²SCAN": 0.11, "PBEsol": 0.11, "LDA": 0.13}, {"member": "n = 3", "note": "A film that we count as having left this phase is 0.02 J/m² lower in r²SCAN+rVV10. Its faces have over 11 μC/cm² of uncancelled charge. The bare film that its change counts from lies on another cut of the crystal, so that change includes rearranging the film from one cut to the other. The bare film that its change counts from is only metastable, 0.35 J/m² over one that has left the phase, in r²SCAN+rVV10. It seems to have split into two opposed polar domains, so no shift is given.", "r²SCAN+rVV10": -0.06, "r²SCAN": -0.07, "PBEsol": -0.02, "LDA": 0.0}], "agreement": {"margin": 0.05, "all methods": {"on_each_member's_sign": {"agree": 1, "disagree": 0, "too_close_to_tell": 1}, "on_each_pair's_order": {"agree": 1, "disagree": 0}}, "r²SCAN against r²SCAN+rVV10": {"on_each_member's_sign": {"agree": 2, "disagree": 0}, "on_each_pair's_order": {"agree": 1, "disagree": 0}, "mean_difference": -0.005, "mean_absolute_difference_as_percent_of_the_mean_size": 5.9, "mean_absolute_difference_in_changes_between_members_as_percent_of_their_mean_size": 5.9}, "PBEsol against r²SCAN+rVV10": {"on_each_member's_sign": {"agree": 1, "disagree": 0, "too_close_to_tell": 1}, "on_each_pair's_order": {"agree": 1, "disagree": 0}, "mean_difference": 0.02, "mean_absolute_difference_as_percent_of_the_mean_size": 23.5, "mean_absolute_difference_in_changes_between_members_as_percent_of_their_mean_size": 23.5}, "LDA against r²SCAN+rVV10": {"on_each_member's_sign": {"agree": 1, "disagree": 0, "too_close_to_tell": 1}, "on_each_pair's_order": {"agree": 1, "disagree": 0}, "mean_difference": 0.04, "mean_absolute_difference_as_percent_of_the_mean_size": 47.1, "mean_absolute_difference_in_changes_between_members_as_percent_of_their_mean_size": 23.5}}}]}